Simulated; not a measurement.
{"title": "Ga dissolved in Ni₂Si", "series": ["Ga in silicides, between the sites", "Ga in silicides, on a metal's site", "Ga in silicides, on a non-metal's site", "Guests in Ni₂Si, between the sites", "Guests in Ni₂Si, on the Ni site", "Guests in Ni₂Si, on the Si site"], "method": "Plane-wave PAW DFT in our DFT code, in a neutral periodic cell of the ideal crystal, of fixed size, at 0 K, with no zero-point energy or spin–orbit coupling. The learned potential PET-OMat-S 1.0 proposed starting structures, and gives none of the values. r²SCAN relaxed them with quicker settings: a 2×2×2 k-mesh, a smearing of 0.2 eV, coarser grids, larger cores for a host's late metals, and plane waves that fade out around 390 eV. r²SCAN's energies are single points at those structures, on a 7×7×6 mesh (interpolated from a coarser one) with that cutoff at 510 eV and a search for lower electronic and magnetic states, and are extrapolated from a smearing of 0.1 eV to none. PBEsol, RPBE and optB86b-vdW gave single points on the coarse mesh, with spin only where r²SCAN has moments and with those structures stretched to each one's own lattice, and take r²SCAN's correction for the mesh.", "definitions": "A solution energy is that of putting one guest atom in the crystal, and is positive where that costs energy. The guest comes from orthorhombic (α) Ga. A removed host atom goes to a reservoir at either of two limits. Each is where the host meets that pure element (face-centred cubic Ni; diamond-cubic Si) or, if that comes first, where the other element's vacancies cost nothing. Each method has its own limits, which are named as in r²SCAN. These are outer bounds, which ignore antisites, the host's other compounds and any that the guest would form. A relaxation volume is by how much the defect would swell the crystal at a fixed shape (which the bulk modulus also assumes), from the cell's pressure. The strain energy is roughly what that swelling would take off the solution energy, and hasn't been taken off. A route's highest saddle includes the making of any vacancy, and so is its activation energy in equilibrium, along its easiest direction. Routes and sites that aren't listed aren't compared, and may be lower.", "known_errors": "These solution energies haven't been checked against measurements. Interstitials' barriers in compounds haven't been checked against measurements. In compounds, activation energies were on average 51% off the measured ones, and 9 of 10 were too high. That misses our mark for the values. In tests, a final mesh 1.6 times as dense moved 9 solution energies by 0.03 eV on average (0.9% of their size, and 0.06 eV at most). Cells of twice the size moved 15 solution energies by 0.05 eV on average (1.4% of their size, and 0.19 eV at most). VASP in our DFT code's place moved 9 solution energies by 0.01 eV on average (0.3% of their size, and 0.03 eV at most).", "doubts": ["Some of these results are doubtful; see the notes after them."], "host": {"name": "Ni₂Si", "structure": "Co₂Si type", "space_group": "Pnma (62)", "r²SCAN lattice constants, Å": [4.93, 3.698, 7.01], "r²SCAN bulk modulus, GPa": 219, "supercell": "96 sites, at least 10.19 Å from their images", "formation energy, eV per atom": {"r²SCAN": -0.53, "PBEsol": -0.62, "RPBE": -0.51, "optB86b-vdW": -0.54}, "r²SCAN mean Bader charges, e": {"Ni": -0.28, "Si": 0.56}, "r²SCAN chemical potentials, in eV from the pure elements'": {"Ni-rich": {"Ni": 0.0, "Si": -1.58}, "Si-rich": {"Ni": -0.79, "Si": 0.0}}}, "sites": {"on the Ni site": {"solution energy, eV": {"against pure Ni": {"r²SCAN": 1.61, "PBEsol": 1.57, "RPBE": 1.63, "optB86b-vdW": 1.66}, "Ni-rich": {"r²SCAN": 1.61, "PBEsol": 1.57, "RPBE": 1.63, "optB86b-vdW": 1.66}, "Si-rich": {"r²SCAN": 0.82, "PBEsol": 0.64, "RPBE": 0.86, "optB86b-vdW": 0.86}}, "agreement": "r²SCAN, PBEsol, RPBE and optB86b-vdW put its value against pure Ni from 1.57 to 1.66 eV, a spread of 6% of r²SCAN's value.", "in r²SCAN": {"guest's nearest atoms' distances, Å": {"Ni": [2.42, 2.47, 2.49, 2.53, 2.53, 2.55, 2.55, 2.69], "Si": [2.51, 2.51, 2.62, 2.62, 2.69, 3.13]}, "guest's Bader charge, e": 0.45, "guest's Bader volume, Å³": 10.7, "guest's moment, μB": 0.0, "relaxation volume, Å³": 5.3, "those distances in the perfect crystal, Å": {"Si": [2.32, 2.32, 2.39, 2.55, 2.55], "Ni": [2.54, 2.54, 2.54, 2.54, 2.56, 2.61, 2.69, 2.69]}, "guest's distance from the site, Å": 0.19, "largest move of a host atom, Å": 0.17, "strain energy of the fixed cell, eV": 0.02, "atoms around the guest (x y z from it, Å)": "Ni 0.69 0.00 2.32; Ni 2.43 0.00 0.43; Ni -2.45 0.00 0.43; Si -1.32 -1.96 -0.87; Si -1.32 1.96 -0.87; Ni 1.33 1.80 -1.17; Ni 1.33 -1.80 -1.17; Ni -1.01 -1.86 1.43; Ni -1.01 1.86 1.43; Si 1.33 1.93 1.17; Si 1.33 -1.93 1.17; Ni -1.79 0.00 -2.00; Si 0.85 0.00 -2.55; Si -1.61 0.00 2.68", "each Wyckoff site's energy over the lowest, with the quicker settings, eV": [["4c", 0.0], ["4c", 0.23]]}}, "on the Si site": {"solution energy, eV": {"against pure Si": {"r²SCAN": 0.47, "PBEsol": 0.59, "RPBE": 0.46, "optB86b-vdW": 0.43}, "Ni-rich": {"r²SCAN": -1.12, "PBEsol": -1.28, "RPBE": -1.08, "optB86b-vdW": -1.18}, "Si-rich": {"r²SCAN": 0.47, "PBEsol": 0.59, "RPBE": 0.46, "optB86b-vdW": 0.43}}, "agreement": "r²SCAN, PBEsol, RPBE and optB86b-vdW put its value against pure Si from 0.43 to 0.59 eV, a spread of 34% of r²SCAN's value.", "in r²SCAN": {"guest's nearest atoms' distances, Å": {"Ni": [2.35, 2.35, 2.36, 2.39, 2.39, 2.39, 2.44, 2.59, 2.59, 2.67]}, "guest's Bader charge, e": 0.4, "guest's Bader volume, Å³": 10.9, "guest's moment, μB": 0.0, "relaxation volume, Å³": 2.2, "those distances in the perfect crystal, Å": {"Ni": [2.29, 2.29, 2.29, 2.3, 2.32, 2.32, 2.39, 2.55, 2.55, 2.68]}, "guest's distance from the site, Å": 0.02, "largest move of a host atom, Å": 0.08, "strain energy of the fixed cell, eV": 0.0, "atoms around the guest (x y z from it, Å)": "Ni 0.63 1.90 1.24; Ni 0.63 -1.90 1.24; Ni -0.16 0.00 -2.35; Ni -1.26 -1.91 -0.68; Ni -1.26 1.92 -0.68; Ni 2.36 0.00 0.37; Ni -0.82 0.00 2.29; Ni 1.24 -1.88 -1.28; Ni 1.24 1.88 -1.28; Ni -2.64 0.00 0.37; Si -2.41 0.00 -1.91; Si 2.44 0.00 -1.92; Si -2.03 -1.85 1.58; Si -2.03 1.85 1.58; Ni 1.66 0.00 2.83"}}, "added, as an interstitial": {"solution energy, eV": {"r²SCAN": 3.67, "PBEsol": 3.61, "RPBE": 3.36, "optB86b-vdW": 3.5}, "agreement": "r²SCAN, PBEsol, RPBE and optB86b-vdW put it from 3.36 to 3.67 eV, a spread of 8% of r²SCAN's value.", "in r²SCAN": {"form": "The guest is on a site of Si, 0.04 Å from its centre. Empty or shared site: Ni (3.3 Å from the guest). An atom of Si (2.6 Å from the guest) lies off the sites, 2.05 Å from an atom of Ni. An atom of Ni (4.3 Å from the guest) lies off the sites, 2.05 Å from an atom of Si.", "guest's nearest atoms' distances, Å": {"Ni": [2.34, 2.38, 2.38, 2.39, 2.39, 2.54, 2.56, 2.57, 2.57, 2.65], "Si": [2.64]}, "guest's Bader charge, e": 0.45, "guest's Bader volume, Å³": 10.7, "guest's moment, μB": 0.0, "relaxation volume, Å³": 20.5, "atoms around the guest (x y z from it, Å)": "Ni -0.20 0.00 2.33; Ni -1.27 1.90 0.65; Ni -1.27 -1.90 0.65; Ni 0.56 1.93 -1.29; Ni 0.56 -1.93 -1.29; Ni -0.76 0.00 -2.42; Ni 2.55 0.00 -0.19; Ni 1.21 1.90 1.24; Ni 1.21 -1.90 1.24; Si 1.58 0.00 -2.11; Ni -2.62 0.00 -0.40; Si 2.29 0.00 2.02; Si -2.47 0.00 1.88; Si -2.02 1.83 -1.62; Si -2.02 -1.83 -1.62", "strain energy of the fixed cell, eV": 0.28}}}, "compared": {"Ni-rich": {"lowest of these sites": {"r²SCAN": "Si site", "PBEsol": "Si site", "RPBE": "Si site", "optB86b-vdW": "Si site"}, "each route's highest saddle over the guest on its lowest site, eV": {"as an interstitial": {"r²SCAN": 6.02, "PBEsol": 6.17, "RPBE": 5.52, "optB86b-vdW": 5.81}, "by Ni vacancies": {"r²SCAN": 4.88, "PBEsol": 5.2, "RPBE": 4.64, "optB86b-vdW": 4.93}}, "lowest of these routes": {"r²SCAN": "by Ni vacancies", "PBEsol": "by Ni vacancies", "RPBE": "by Ni vacancies", "optB86b-vdW": "by Ni vacancies"}}, "Si-rich": {"lowest of these sites": {"r²SCAN": "Si site", "PBEsol": "Si site", "RPBE": "Si site", "optB86b-vdW": "Si site"}, "each route's highest saddle over the guest on its lowest site, eV": {"as an interstitial": {"r²SCAN": 4.44, "PBEsol": 4.3, "RPBE": 3.98, "optB86b-vdW": 4.2}, "by Ni vacancies": {"r²SCAN": 1.72, "PBEsol": 1.45, "RPBE": 1.56, "optB86b-vdW": 1.71}}, "lowest of these routes": {"r²SCAN": "by Ni vacancies", "PBEsol": "by Ni vacancies", "RPBE": "by Ni vacancies", "optB86b-vdW": "by Ni vacancies"}}}, "notes_on_the_results": {"doubts": ["The route as an interstitial has doubts, which its own record lists."]}, "run_times": ["r²SCAN relaxation of the perfect supercell, in our DFT code (96 atoms): 31 s on 16 vCPUs (AMD EPYC).", "r²SCAN single points at the full cutoff, on the fine mesh with a search for lower electronic states, and on the coarse mesh, in our DFT code, 13 runs (96 to 97 atoms): 29 to 52 s each on one H100.", "single points in PBEsol, RPBE, optB86b-vdW, in our DFT code, 4 runs (96 to 97 atoms): 9 to 49 s each on one H100.", "relaxations of a reference crystal or molecule in each functional, in our DFT code, 8 runs (1 to 12 atoms): 6 to 79 s each on 8 vCPUs (AMD EPYC).", "a search for single sites' forms with the learned potential PET-OMat-S 1.0, which only proposes structures, 2 runs (96 atoms): 58 to 102 s each on 4 vCPUs (AMD EPYC, Intel Xeon).", "r²SCAN relaxations of one site, in our DFT code, 2 runs (96 atoms): 57 to 100 s each on 8 vCPUs (AMD EPYC 9755, Intel Xeon 6975P-C).", "a search for forms and paths with the learned potential PET-OMat-S 1.0, which only proposes structures (97 atoms): 1,634 s on 8 vCPUs (AMD EPYC).", "a stretch of the search for the lowest path, which is many r²SCAN relaxations and elastic bands, in our DFT code (97 atoms): 1,328 s on one H100."]}